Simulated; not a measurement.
{"formula": "PuMo6Se8", "space_group": "R-3", "property": "orbital make-up of the electronic states", "method": {"name": "r²SCAN, with Löwdin's projections of the states", "program": "our DFT code", "known_error": "In our tests on 61 crystals, our DFT code and VASP agreed within 0.05 eV on a centre and 1 point on a share nine times in ten, but another choice of orbitals often changes a share by 10 to 60% of itself, and typically moves a centre by 0.1 eV, or by 0.3 for an early metal's d and 0.7 for a metal's p."}, "notes": ["Our DFT code projects the states on free atoms' orbitals, made orthogonal by Löwdin's method, and our own script averages over energy, so counts and shares are approximate.", "A shell's centre is the mean energy of the middle 80% of its filled states, over all its element's atoms, and its marks are the means around their 10% and 90% points. Its count includes its share of the bonds, so a formally empty shell has one too.", "Energies are from the Fermi level, and states are counted down to −12 eV, or −17 for Pu 6d, Mo 4d and Se 4p. A shell may have gaps between its marks, so its centre is a mean and needn't be a level. Weight in a distant band can pull a mark far out, and the centre too.", "In reality the 5f states of Pu are much changed by spin–orbit coupling and by correlation, which are left out, so their figures are only a rough guide.", "Densities of states are of both spins, and are converged to about 5%, except beside narrow peaks and in dips. Those at the Fermi level are averaged over about 0.1 eV, so beside a steep edge they take in its tail.", "The rest of the states lies in shells that aren't named, such as most elements' outer s, or in no orbital, as between the atoms. Most metals' empty p shells aren't projected on, so their neighbours' counts and shares take in part of that weight.", "The d shell of Pu is wide enough to take in part of the neighbours' states, so its weight in the filled states and at the Fermi level can be too high.", "These states are calculated without spin–orbit coupling, which would split Se 4p.", "The remaining notes are on the crystal's structure and ground state.", "A partly filled 5f shell has several states in r²SCAN, and a calculation can end in one that is up to 0.1 eV per atom above the lowest, with another gap and another ranking of the magnetic orders. In our tests, r²SCAN's volumes for metals with moments on plutonium ran from 6% too small to 10% too large.", "The ground state's moments on plutonium are the spins alone, without the orbital moments that spin–orbit coupling brings. The real moments on plutonium, and their order, may be quite different, and in many such metals they vanish.", "DFT can miss strong correlation in the 5f bands of plutonium, so the real states at the Fermi level may be quite different.", "r²SCAN can give a metal moments that are too large, or that the real one lacks, and can choose the wrong order."], "caution": "The crystal's structure or ground state is in some doubt; see the notes after the results.", "structure": {"cell": {"a": 9.506, "c": 11.979}, "sites": [["Pu", "3a", 0, 0, 0], ["Mo", "18f", 0.0164, 0.169, 0.4075], ["Se", "6c", 0, 0, 0.2408], ["Se", "18f", 0.0042, 0.6284, 0.7496]], "relaxed_in": "r²SCAN", "starting_structure": "a calculated one from the Materials Project"}, "values": {"filled_shells": {"Pu 6d": {"electrons_per_atom": 1.9, "centre_eV": null, "lower_mark_eV": null, "upper_mark_eV": -1.2}, "Pu 5f": {"electrons_per_atom": 5.4, "centre_eV": -1.1, "lower_mark_eV": -2.1, "upper_mark_eV": -0.5}, "Mo 4d": {"electrons_per_atom": 5.2, "centre_eV": -2.46, "lower_mark_eV": -6.0, "upper_mark_eV": -0.6}, "Se 4p": {"electrons_per_atom": 4.4, "centre_eV": -3.55, "lower_mark_eV": -5.5, "upper_mark_eV": -1.4}}, "states_at_the_fermi_level_per_eV_per_atom": 0.49, "mean_states_per_eV_per_atom_in_ranges_from_the_fermi_level": {"−1.5 to 0 eV": 0.91, "−0.3 to 0 eV": 0.51, "0 to 0.3 eV": 0.29, "0 to 1.5 eV": 0.18}, "shares_at_the_fermi_level_percent": {"Mo 4d": 59, "Se 4p": 25, "Pu 5f": 11, "Pu 6d": 2, "the rest": 3}, "states_at_the_fermi_level_per_eV_per_atom_of_its_element": {"Pu 6d": 0.14, "Pu 5f": 0.79, "Mo 4d": 0.72, "Se 4p": 0.24}}, "ground_state": {"method": "r²SCAN", "program": "our DFT code", "energy_above_hull_meV_per_atom": 0, "magnetic_order": "antiferromagnetic", "kind_of_order_is_decided_in_this_method": false}, "notes_on_the_results": {"notes": ["Part of Pu 6d lies far down, among the s bands, which pull its lower mark down to −13.6 eV, and can pull its centre too, which comes out at −5.60 eV, so neither is given as a value.", "Within 1.5 eV of the Fermi level the density of states, per eV and atom and averaged over about 0.1 eV, is highest (1.34) at −0.80 eV. Unaveraged, it is under 0.002, as in a gap or a very light band, from about +0.63 to +1.23 eV.", "The remaining notes are on the crystal's structure and ground state.", "The magnetic order is undecided, since the lowest states are too close to rank with confidence.", "In its magnetic order, a distortion strains the crystal by up to 0.3% and shifts atoms by up to 0.02 Å, which is averaged out in the structure that is given."]}, "run_times": {"this_property": ["Our DFT code, r²SCAN single point with density of states (30 atoms, 108 k-points, 500-point k-mesh for the density of states, spin-polarised): 3.4 min on 32 vCPUs (AMD EPYC)."]}}